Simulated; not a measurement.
{"formula": "TlCa2PuCl8", "space_group": "P2/m", "property": "refractive index and optical absorption", "method": {"name": "r²SCAN+rVV10 by independent particles, moved to HSE06's gap, without excitons, local fields, phonons or spin–orbit coupling", "program": "dft", "known_error": "We have no test on magnets, and in our tests on 54 other crystals with direct gaps over 1.2 eV, it missed the refractive index measured below the gap by 3% on average."}, "notes": ["Spin–orbit coupling, which is left out, splits a partly filled f shell, and may change the gap and this spectrum markedly.", "The onsets share the error of HSE06's gap. We have no test on such magnets, and in our tests on four magnetic dioxides of actinides HSE06 missed the measured gap by 0.3 eV on average.", "Coordinates of k are in the reciprocal axes of the conventional cell.", "The remaining notes are on the crystal's structure and ground state.", "A partly filled 5f shell has several states in r²SCAN, and a calculation can end in one that is up to 0.1 eV per atom above the lowest, with another gap and another ranking of the magnetic orders.", "r²SCAN puts the filled 5f levels of plutonium too high and the empty ones too low, so the real gap may be much wider than r²SCAN's, as it was by 1.5 to 2 eV in our tests of three dioxides.", "With spin–orbit coupling a gap in r²SCAN+rVV10 is usually too narrow, so it needn't be nearer the real one than the gap without.", "r²SCAN+rVV10 can choose the wrong magnetic order, or give one to a crystal that really has none."], "caution": "Some of these results are doubtful; see the notes after them.", "structure": {"cell": {"a": 6.417, "b": 8.551, "c": 6.525, "beta": 90.45}, "sites": [["Tl", "1a", 0, 0, 0], ["Ca", "2l", 0.5, 0.2456, 0.5], ["Pu", "1b", 0, 0.5, 0], ["Cl", "2m", 0.2655, 0, 0.6161], ["Cl", "2n", 0.2602, 0.5, 0.6562], ["Cl", "4o", 0.2616, 0.2825, 0.155]], "relaxed_in": "r²SCAN+rVV10", "starting_structure": "a calculated one from the Alexandria database"}, "values": {"refractive_index_at_long_wavelengths": 1.7, "electronic_permittivity": 2.9, "refractive_index_at_589_nm": 1.72, "refractive_index_at_589_nm_by_polarisation": {"at 9° from c": 1.71, "nearly perpendicular to the bc plane": 1.73, "along b": 1.74}, "birefringence_at_long_wavelengths": 0.029, "birefringence_at_589_nm": 0.03, "abbe_number": 46, "onset_of_direct_absorption_at_1_per_μm_eV": 5.52, "onset_above_band_gap_eV": 2.28, "onset_of_direct_absorption_at_10_per_μm_eV": 5.89, "direct_absorption_at_589_nm_per_μm": 0, "efficiency_of_an_ideal_solar_cell_0.5_μm_thick_by_direct_absorption_percent": 0.1}, "ground_state": {"method": "r²SCAN+rVV10", "program": "dft", "energy_above_hull_meV_per_atom": 79, "magnetic_order": "ferromagnetic", "kind_of_order_is_decided_in_this_method": false}, "notes_on_the_results": {"notes": ["Every transition is moved up by 2.25 eV, which makes the least direct gap 3.25 eV, as in HSE06. That is also its band gap.", "The transition across r²SCAN+rVV10's least direct gap, at the zone-boundary point k = (0.5, 0, 0), is forbidden or nearly so: its Kane energy 2|p|²/m is under 0.01 eV. No transition at that point up to 3.0 eV higher has a mean Kane energy of 1 eV.", "Direct absorption that is under 1 per μm, but can still matter in a thick piece, begins at the least direct gap of 3.25 eV.", "Some polarisation reaches 1 per μm at 5.48 eV, and at 5.73 eV all of them do, a spread of 0.26 eV. The first polarisation lies at 44° from c and the last at 20° from a, 26° apart. In between, the strongest absorption falls back to 0.96 per μm, at 5.58 eV.", "Up to 10 eV, the mean ε₂, smoothed by 0.1 eV, has peaks of 0.63 at 5.9 eV, 0.82 at 6.7 eV and 5.2 at 9.5 eV.", "The shift exceeds the gap that it corrects, so the strength of the absorption near the edge is uncertain. Where that absorption is strong, the index is uncertain too, even at long wavelengths. In a magnet one shift for all transitions is crude, and those within an ion's own shell, which colour many such crystals, are missing. With Tl and Pu, spin–orbit coupling could lower the edge by anything from almost nothing to about 1.2 eV, and no value from this spectrum is corrected for that. If p, d or f levels of Tl and Pu form a band edge, spin–orbit coupling mixes them, which can brighten a weak or forbidden transition, though not one that parity forbids, and can shrink the spread between polarisations. r²SCAN+rVV10 misplaces the f levels of Pu, so the transitions from or to them are unreliable.", "The remaining notes are on the crystal's structure and ground state.", "The ground state's moments on plutonium are the spins alone, without the orbital moments that spin–orbit coupling brings. The real moments on plutonium, and their order, may be quite different, or they may vanish.", "The magnetic order is undecided, since the lowest states are too close to rank with confidence."]}, "run_times": {"this_property": ["HSE06 single point with band energies, 2 runs (12 atoms, 24 k-points, bands at 5 k-points, spin-polarised): 4.9 to 5.4 min each on 16 vCPUs (Intel Xeon).", "PBEsol+U single point, 3 runs (12 atoms, 8 k-points, spin-polarised): 10 to 39 s each on 4 vCPUs (Intel Xeon), summing to 84 s.", "PBEsol+U search for the lowest filling of the orbitals (12 atoms, 8 k-points, spin-polarised, light settings): 78 s on 4 vCPUs (Intel Xeon).", "r²SCAN+rVV10 single point with independent-particle optics, 2 runs (12 atoms, 120 k-points, spin-polarised): 67 s (1 k-point for the optics, 42 empty bands) and 6.8 min (85 empty bands, k·p interpolation between the k-points) on 16 vCPUs (Intel Xeon).", "Together these used 5.0 vCPU-hours."]}}